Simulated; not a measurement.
{"formula": "Rb3Li2NpCl9", "space_group": "P-3m1", "property": "magnetic ground state among collinear orders", "method": {"name": "r²SCAN+U (U = 1 eV on Np)", "program": "dft", "known_error": "Our tests don't give its error for the magnetic order of a compound of Np or Pu, and it can choose the wrong order, or give one to a crystal that really has none."}, "notes": ["The moments are spins alone, and a site's is that within a sphere whose radius is about 0.4 of its atom's shortest bond.", "The values with spin–orbit coupling rest on a further run, with no atom moved and the spins started along c. All the others leave it out. A small change in an actinide's spin doesn't show that the coupling matters little.", "The moments on neptunium are the spins alone, without the orbital moment, which opposes the spin and is usually as large or larger. The real moments on neptunium, and their order, may be quite different, or they may vanish."], "caution": "Some of these results are doubtful; see the notes after them.", "structure": {"cell": {"a": 7.288, "c": 9.199}, "sites": [["Rb", "1a", 0, 0, 0], ["Rb", "2d", "1/3", "2/3", 0.286], ["Li", "2d", "1/3", "2/3", 0.8888], ["Np", "1b", 0, 0, 0.5], ["Cl", "3e", 0.5, 0, 0], ["Cl", "6i", 0.1678, 0.8322, 0.6647]], "relaxed_in": "r²SCAN+U (U = 1 eV on Np)", "starting_structure": "a calculated one from the Alexandria database"}, "values": {"magnetic_order": "ferromagnetic", "kind_of_order_is_decided_in_this_method": false, "net_moment_μB_per_formula_unit": 3.0, "magnetisation_T": 0.083, "site_moments_μB": {"Np": 2.86}, "with_spin_orbit": {"sizes_of_spin_moments_μB": {"Np": 2.72}, "net_spin_moment_μB_per_formula_unit": 2.87}, "without_it_on_the_same_k_points": {"sizes_of_spin_moments_μB": {"Np": 2.86}, "net_spin_moment_μB_per_formula_unit": 3.0}, "list_of_orders": [{"order": "spins opposed in 2/3 of the Np–Np pairs at 7.29 Å and none at 9.20 Å", "energy_meV_per_magnetic_atom": -0.2}, {"order": "spins opposed in 2/3 of the Np–Np pairs at 7.29 Å and all at 9.20 Å", "energy_meV_per_magnetic_atom": -0.2}, {"order": "spins opposed in none of the Np–Np pairs at 7.29 Å and all at 9.20 Å", "energy_meV_per_magnetic_atom": -0.1}, {"order": "parallel spins", "energy_meV_per_magnetic_atom": 0}]}, "ground_state": {"method": "r²SCAN+U", "program": "dft", "energy_above_hull_meV_per_atom": 19}, "notes_on_the_results": {"notes": ["By their coarse meshes of k-points, the list's energies can be several meV off.", "The magnetic order is undecided, since the lowest states are too close to rank with confidence. One of them has opposed spins and no net moment, and the values are for another. The spins lie 7.3 Å or more apart and hardly couple, so they would be paramagnetic at all but the lowest temperatures.", "No state is clearly lower than this one, of those found from five collinear starts. The list's distances and energies, per Np, are from rougher runs with fewer k-points, on the structure relaxed from parallel spins. With the full k-points, and relaxed only where that promised a gain, the best other state lies 0.1 meV per Np lower. That is so slight that parallel spins are shown by convention. The gap depends on the order: in r²SCAN+U and on the same k-points, another state, with opposed spins and no net moment, has a gap that is 0.05 eV wider. The list leaves out the state without moments, which lies at +2781.", "The electrons with a U may settle in several states, and this is the lowest that a search found in this cell. A run that starts from free atoms' orbitals, with high parallel spins, ends instead in a metal. That lies 53 meV per atom above the lowest state that a search of the orbitals finds, with both on a starting guess that a learned potential had relaxed and DFT hadn't."]}}